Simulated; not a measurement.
{"formula": "Pr3Si2O8Cl", "space_group": "C2/c", "property": "large polarons", "method": {"name": "r²SCAN, by Fröhlich's model and Feynman's solution of it, from the band masses, the Born charges and the vibrations at Γ", "program": "our DFT code", "known_error": "In our tests on six simple semiconductors and halides, the electrons' coupling lay within 20% of the value that follows from measurements in five (listed by Devreese, arXiv:cond-mat/0004497) and was half of it in CuCl (whose measured phonon we took from memory), and holes, edges of d or f bands and compounds of Pb, Bi or Po weren't tested; none of those tests used our PAW files with 4f in the core."}, "notes": ["With 4f held in the core, the band edges are those of the other electrons, and the real crystal may have a 4f level between them.", "Masses are in electron masses, at the polar phonons' energy from each band edge, and α is the Fröhlich coupling. The model leaves out short-range forces, which can trap a carrier whatever its α.", "Here k is in the reciprocal vectors of the cell that is given.", "The remaining notes are on the crystal's structure and ground state.", "Pr is calculated as trivalent, with its 4f electrons held in the core, so their moment and levels are left out. Its PAW file is pslibrary's, regenerated with an added f projector that was set by agreement with VASP.", "Pr's filled 4f level can really lie above the anions' bands, and narrow the gap greatly.", "The gap in r²SCAN is usually too narrow, unless a real 4f level lies inside it."], "structure": {"cell": {"a": 14.268, "b": 6.477, "c": 8.834, "beta": 98.27}, "sites": [["Pr", "4e", 0, 0.071, 0.25], ["Pr", "8f", 0.1862, 0.3943, 0.672], ["Si", "8f", 0.1584, 0.0538, 0.0264], ["O", "8f", 0.0778, 0.1242, 0.5342], ["O", "8f", 0.1459, 0.2358, 0.1469], ["O", "8f", 0.1541, 0.1136, 0.8476], ["O", "8f", 0.239, 0.4416, 0.4192], ["Cl", "4e", 0, 0.5228, 0.25]], "relaxed_in": "r²SCAN", "starting_structure": "a calculated one from the Materials Project"}, "values": {"electron_frohlich_coupling": 3.53, "electron_polaron_binding_meV": 195, "electron_polaron_mass_m_e": 2.5, "hole_frohlich_coupling": null, "hole_polaron_binding_meV": null, "hole_polaron_mass_m_e": null, "mean_longitudinal_polar_phonon_meV": 52}, "ground_state": {"method": "r²SCAN", "program": "our DFT code", "energy_above_hull_meV_per_atom": 0, "magnetic_order_without_4f_moments": "none"}, "notes_on_the_results": {"notes": ["ε∞ is 3.52 and ε₀ is 12.1, and 1/ε∞ − 1/ε₀, as a mean over directions, is 0.201. The longitudinal polar modes that screen most lie between 36 and 123 meV. One mean stands for them only roughly.", "Electrons, at Γ: the conductivity mass is 0.97, and α uses ⟨√m⟩² = 1.1. Summed over the polar modes, α is 3.53, and with a mean phonon of 52 meV the length √(ħ/2mω) is 8.1 Å. The polaron is bound by 195 meV, and its mass is 2.5. With the band's anisotropy, the coupling is taken to add to the polaron's mass as α = 4.01 would in a round band. By direction and band, the masses run from about 0.55 to 2.5 or more, so one mass stands for them only roughly.", "Holes, at Γ: the conductivity mass is 2.2, and α uses ⟨√m⟩² = 2.5. Summed over the polar modes, α is 5.27, and with a mean phonon of 53 meV the length √(ħ/2mω) is 5.4 Å. The polaron is bound by 300 meV, and its mass is 14. With the band's anisotropy, the coupling is taken to add to the polaron's mass as α = 5.87 would in a round band. By direction and band, the masses run from about 1.3 to 5.8 or more, so one mass stands for them only roughly. The polaron's mass is unsure, since at so strong a coupling it rises steeply with any error in α, and the carrier may trap itself. None of these numbers for the holes counts as a value, since in r²SCAN another valley at a point near k = (1, 0.38, 0), or a flat stretch of the band, lies within 0.05 eV of their edge, and the model leaves that out."]}, "run_times": {"this_property": ["Our DFT code, r²SCAN DFPT Γ-point phonons, permittivity and Born charges with their ground state (28 atoms, 30 k-points): 12 min on 16 vCPUs (Intel Xeon).", "Our DFT code, r²SCAN single point with band energies, 3 runs (28 atoms, 30 k-points): from 8 s (bands at 15 k-points) to 37 s (bands at 105 k-points) on 16 vCPUs (Intel Xeon), summing to 56 s.", "Together these used 3.5 vCPU-hours."]}}